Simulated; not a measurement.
{"formula": "NaCa2AcS4", "space_group": "P2/m", "property": "Bader charges", "method": {"name": "r²SCAN+rVV10, with Bader's analysis of the density", "program": "our DFT code", "known_error": "In our tests on over 100 crystals, our DFT code's and VASP's mean charges of an element differed by 0.01 e in the median, and by about 0.3 e at most, in perchlorates, where our DFT code's match a calculation with all the electrons."}, "notes": ["A Bader charge is not an oxidation state: in a salt it's usually smaller, and in an alloy it also counts how the atoms share the space.", "Our own script averages the atoms' charges, and gives any maximum of the density on a bond between two like atoms of a non-metal or metalloid to those atoms.", "The values leave out spin–orbit coupling.", "The remaining notes are on the crystal's structure and ground state.", "The gap in r²SCAN+rVV10 is typically 20 to 30% too narrow, by our tests."], "values": {"mean_charges_e": {"Na": 0.86, "Ca": 1.52, "Ac": 2.04, "S": -1.49}, "mean_basin_volumes_Å3": {"Na": 9.5, "Ca": 13.5, "Ac": 24.2, "S": 34.4}}, "structure": {"cell": {"a": 7.019, "b": 4.163, "c": 7.166, "beta": 108.76}, "sites": [["Na", "1a", 0, 0, 0], ["Ca", "1f", 0, 0.5, 0.5], ["Ca", "1g", 0.5, 0, 0.5], ["Ac", "1e", 0.5, 0.5, 0], ["S", "2m", 0.2441, 0, 0.7391], ["S", "2n", 0.2566, 0.5, 0.2652]], "relaxed_in": "r²SCAN+rVV10", "starting_structure": "a calculated one from the Alexandria database"}, "ground_state": {"method": "r²SCAN+rVV10", "program": "our DFT code", "energy_above_hull_meV_per_atom": 27, "magnetic_order": "none"}, "run_times": {"this_property": ["Our DFT code, r²SCAN+rVV10 single point with Bader charges (8 atoms, 210 k-points): 56 s on 4 vCPUs (Intel Xeon)."]}}